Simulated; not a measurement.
{"formula": "La2RhSi", "space_group": "R3m", "property": "Bader charges", "method": {"name": "r²SCAN+rVV10, with Bader's analysis of the density", "program": "our DFT code", "known_error": "In our tests on over 100 crystals, our DFT code's and VASP's mean charges of an element differed by 0.01 e in the median, and by about 0.3 e at most, in perchlorates, where our DFT code's match a calculation with all the electrons."}, "notes": ["Sites are numbered by element in the order of the structure's list, and are given only where an element's atoms differ by 0.05 e or more.", "A Bader charge is not an oxidation state: in a salt it's usually smaller, and in an alloy it also counts how the atoms share the space.", "Our own script averages the atoms' charges, and gives any maximum of the density on a bond between two like atoms of a non-metal or metalloid to those atoms.", "Electrons between the atoms, as in an electride, count as an atom's unless the density has a maximum there.", "The remaining notes are on the crystal's structure and ground state.", "r²SCAN+rVV10 can give a metal moments that are too large, or that the real one lacks, and can choose the wrong order."], "caution": "The crystal's structure or ground state is in some doubt; see the notes after the results.", "structure": {"cell": {"a": 4.254, "c": 22.265}, "sites": [["La", "3a", 0, 0, 0], ["La", "3a", 0, 0, 0.1678], ["Rh", "3a", 0, 0, 0.4114], ["Si", "3a", 0, 0, 0.7546]], "relaxed_in": "r²SCAN+rVV10", "starting_structure": "a calculated one from the Alexandria database"}, "values": {"mean_charges_e": {"La": 1.01, "Rh": -1.38, "Si": -0.64}, "charges_of_unlike_sites_e": {"La1": 1.05, "La2": 0.98}, "mean_basin_volumes_Å3": {"La": 35.2, "Rh": 24.5, "Si": 21.5}}, "ground_state": {"method": "r²SCAN+rVV10", "program": "our DFT code", "energy_above_hull_meV_per_atom": 88, "magnetic_order": "ferromagnetic", "kind_of_order_is_decided_in_this_method": false}, "notes_on_the_results": {"notes": ["The remaining notes are on the crystal's structure and ground state.", "Another structure of this formula, one from Alexandria in space group Amm2, lies 39 meV per atom below the crystal.", "The magnetic order is undecided, since a rougher run with opposed spins, which are slight within the atomic spheres, ended near or below parallel spins and wasn't followed up.", "A distortion to a lower symmetry shifts atoms by up to 0.04 Å, which is averaged out in the structure that is given."]}, "run_times": {"this_property": ["Our DFT code, r²SCAN+rVV10 single point with Bader charges, 2 runs (8 atoms, 1,024 k-points, spin-polarised): 6.3 to 23 min each on 16 vCPUs."]}}